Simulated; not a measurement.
{"material": "amorphous B₀.₉Hf₀.₁O₁.₅₅ on Si", "family": "amorphous insulators on silicon, germanium and other cubic channels", "design": {"channel": "Si", "host": "B", "guest": "Hf", "share": 0.1, "nitrogen": 0}, "what": "one periodic stack of amorphous B₀.₉Hf₀.₁O₁.₅₅ and Si(001), with two interfaces", "formula": "Hf5B50O101Si88", "method": "A stack is periodic, with two abrupt interfaces on Si(001), and has no native oxide, interlayer, hydrogen or fixed charge. The insulator has just enough extra anions to take the electrons of the faces' cut bonds. The insulator was melted and quenched between the faces by the learned potential PET-MAD, with every mass set to 25 u, under restraints that keep the channel whole, its back bonds free of anions, the anions apart and the film unpolarised. Then r²SCAN relaxed it for up to about eight steps at one k-point, with the channel's inner planes held, and lined up the two sides by the potentials at their atoms. The insulator's edges are medians over 6 cells of the glass alone, which PET-MAD quenched and r²SCAN relaxed. They are from PBE0 with 1/ε∞ of exact exchange, in one snapshot of PET-MAD's zero-point and 300 K vibrations. The channel's edges are HSE06's at r²SCAN's lattice, with the valence edge raised as spin–orbit coupling raises r²SCAN's. The code is our DFT code, but for the channel's lattice and spin–orbit shift and the glass's ε∞, which are VASP's.", "check_against_measurements": {"summary": "This method failed its check, against internal photoemission from one group on 12 channels and photoemission from seven groups on silicon. Between channels, a change in the insulator's conduction edge over the channel's valence edge was 0.68 eV off (root mean square), where 0.5 was allowed and predicting no change gives 0.70. A change of insulator was 0.69 eV off for electrons, against 0.64, and 0.87 for holes, against 0.92. Without silica, both were about twice as far off as predicting no change. Against internal photoemission, the conduction edges of insulators other than silica lay 0.5 eV too low on silicon, on average, and 0.5 eV too high on germanium. Barriers for holes were 0.7 eV too high on average, and Al₂O₃'s and HfO₂'s on silicon 0.9 to 2.3 eV too high. Nine of the alloy channels weren't compared, SiGe among them. The channel's gap, which the barrier for electrons subtracts, is unchecked, as are the density, the permittivity and the bonds.", "properties": {}}, "caveats": ["The potential feels no long-range field, and it sets where the ions near the interface end up, and so the interface's dipole. Melting eight pairs again in r²SCAN moved their mean barriers by up to 0.7 eV, and the standard errors leave that out.", "A stack has a gap if r²SCAN gives it over 0.3 eV at its one k-point. The others are averaged in, and the mean is unsound if they are the majority.", "By our own rule, a cell is partly crystallised if its cations' strongest Bragg peak is over half a perfect crystal's. Glassy ones have 0.15 to 0.4 of it, and some lie between.", "The hybrid's gaps of these glasses can miss those of real films by about 2 eV either way. Silica's is 9.9 eV against a measured 8.9 (Afanas'ev and Stesmans, 2000)."], "this_stack": {"electron_barrier_ev": 1.99, "hole_barrier_ev": 6.363, "r2scan_gap_at_one_k_point_ev": 0.986}, "mean_of_all_stacks": {"electron_barrier_ev": 2.828, "hole_barrier_ev": 5.524, "percent_with_a_gap": 100.0}, "partly_crystallised": false, "strongest_bragg_peak_of_the_cations": 0.162, "mean_atom_of_the_channel_faces": {"bonds_to_insulator_anions": 2.062, "bonds_to_insulator_cations": 0.0, "bonds_along_the_face": 0.0, "share_with_under_four_bonds": 0.0}, "largest_force_left_ev_angstrom": 0.114, "quench_ps": 13.8, "structure_from_learned_potential": {"lattice_angstrom": [[10.88, 0.0, 0.0], [0.0, 10.88, 0.0], [0.0, 0.0, 33.608]], "sites_fractional": [["Si", 0.0147, 0.0148, 0.4045], ["Si", 0.2261, 0.213, 0.4078], ["Si", 0.9694, 0.4632, 0.4053], ["Si", 0.2466, 0.7599, 0.4014], ["Si", 0.5321, 0.0329, 0.4069], ["Si", 0.7472, 0.2532, 0.4143], ["Si", 0.5246, 0.5297, 0.4076], ["Si", 0.7306, 0.7313, 0.4032], ["Si", 0.1237, 0.3647, 0.3669], ["Si", 0.3763, 0.1219, 0.366], ["Si", 0.1213, 0.8796, 0.3615], ["Si", 0.3738, 0.6236, 0.3655], ["Si", 0.6267, 0.3756, 0.3692], ["Si", 0.8686, 0.1301, 0.3682], ["Si", 0.6226, 0.8776, 0.3654], ["Si", 0.8742, 0.6182, 0.3652], ["Si", 0.9972, 0.2463, 0.3249], ["Si", 0.2529, 0.0014, 0.3233], ["Si", 0.9967, 0.7472, 0.3242], ["Si", 0.2483, 0.4951, 0.3258], ["Si", 0.4992, 0.2538, 0.3262], ["Si", 0.7517, 0.0007, 0.3253], ["Si", 0.4977, 0.751, 0.3246], ["Si", 0.7471, 0.4966, 0.3246], ["Si", 0.125, 0.125, 0.2833], ["Si", 0.375, 0.375, 0.2833], ["Si", 0.125, 0.625, 0.2833], ["Si", 0.375, 0.875, 0.2833], ["Si", 0.625, 0.125, 0.2833], ["Si", 0.875, 0.375, 0.2833], ["Si", 0.625, 0.625, 0.2833], ["Si", 0.875, 0.875, 0.2833], ["Si", 0.0, 0.0, 0.2428], ["Si", 0.25, 0.25, 0.2428], ["Si", 0.0, 0.5, 0.2428], ["Si", 0.25, 0.75, 0.2428], ["Si", 0.5, 0.0, 0.2428], ["Si", 0.75, 0.25, 0.2428], ["Si", 0.5, 0.5, 0.2428], ["Si", 0.75, 0.75, 0.2428], ["Si", 0.125, 0.375, 0.2023], ["Si", 0.375, 0.125, 0.2023], ["Si", 0.125, 0.875, 0.2023], ["Si", 0.375, 0.625, 0.2023], ["Si", 0.625, 0.375, 0.2023], ["Si", 0.875, 0.125, 0.2023], ["Si", 0.625, 0.875, 0.2023], ["Si", 0.875, 0.625, 0.2023], ["Si", 0.0, 0.25, 0.1619], ["Si", 0.25, 0.0, 0.1619], ["Si", 0.0, 0.75, 0.1619], ["Si", 0.25, 0.5, 0.1619], ["Si", 0.5, 0.25, 0.1619], ["Si", 0.75, 0.0, 0.1619], ["Si", 0.5, 0.75, 0.1619], ["Si", 0.75, 0.5, 0.1619], ["Si", 0.125, 0.125, 0.1214], ["Si", 0.375, 0.375, 0.1214], ["Si", 0.125, 0.625, 0.1214], ["Si", 0.375, 0.875, 0.1214], ["Si", 0.625, 0.125, 0.1214], ["Si", 0.875, 0.375, 0.1214], ["Si", 0.625, 0.625, 0.1214], ["Si", 0.875, 0.875, 0.1214], ["Si", 0.0016, 0.995, 0.0801], ["Si", 0.2542, 0.245, 0.0824], ["Si", 0.003, 0.4997, 0.0805], ["Si", 0.2479, 0.7514, 0.0815], ["Si", 0.5051, 0.9931, 0.0833], ["Si", 0.749, 0.2508, 0.0829], ["Si", 0.5055, 0.4975, 0.0809], ["Si", 0.7554, 0.745, 0.0786], ["Si", 0.133, 0.3694, 0.0429], ["Si", 0.378, 0.1142, 0.0449], ["Si", 0.1223, 0.8682, 0.0377], ["Si", 0.3814, 0.6292, 0.044], ["Si", 0.6285, 0.3699, 0.04], ["Si", 0.8732, 0.1256, 0.0441], ["Si", 0.6259, 0.8731, 0.0409], ["Si", 0.884, 0.6219, 0.0362], ["Si", 0.9857, 0.2631, 0.0058], ["Si", 0.2678, 0.9826, 0.0029], ["Si", 0.043, 0.7108, 0.9938], ["Si", 0.2538, 0.5065, 0.0061], ["Si", 0.519, 0.2152, 0.0054], ["Si", 0.7314, 0.0218, 0.0042], ["Si", 0.4732, 0.7768, 0.0022], ["Si", 0.7805, 0.4673, 0.0007], ["B", 0.8933, 0.965, 0.5723], ["O", 0.5603, 0.557, 0.6759], ["B", 0.3207, 0.7654, 0.8258], ["O", 0.8391, 0.3001, 0.7135], ["O", 0.6995, 0.3283, 0.8488], ["B", 0.8026, 0.9563, 0.9268], ["O", 0.051, 0.187, 0.9706], ["O", 0.6719, 0.9548, 0.7122], ["B", 0.2795, 0.5975, 0.8765], ["B", 0.5128, 0.1281, 0.7848], ["O", 0.7975, 0.7965, 0.4409], ["B", 0.136, 0.1311, 0.947], ["O", 0.4125, 0.3394, 0.711], ["B", 0.9038, 0.8136, 0.7746], ["B", 0.5047, 0.2751, 0.7262], ["O", 0.8842, 0.7271, 0.7446], ["O", 0.359, 0.8543, 0.4925], ["O", 0.8383, 0.0675, 0.5695], ["B", 0.1873, 0.3408, 0.8238], ["O", 0.3105, 0.4317, 0.6423], ["O", 0.9633, 0.9423, 0.4438], ["O", 0.5518, 0.8147, 0.8982], ["O", 0.2488, 0.963, 0.7284], ["O", 0.1994, 0.3942, 0.5827], ["O", 0.2901, 0.25, 0.4498], ["B", 0.2975, 0.9168, 0.5218], ["B", 0.961, 0.9609, 0.6609], ["O", 0.6258, 0.3153, 0.721], ["O", 0.3469, 0.44, 0.5077], ["B", 0.5883, 0.8587, 0.7126], ["O", 0.8802, 0.4271, 0.8667], ["O", 0.465, 0.678, 0.6301], ["O", 0.6994, 0.1704, 0.5269], ["O", 0.8294, 0.6556, 0.5881], ["Hf", 0.1724, 0.7967, 0.7003], ["O", 0.5214, 0.7142, 0.9616], ["O", 0.992, 0.5643, 0.9047], ["O", 0.1516, 0.6985, 0.4344], ["B", 0.1085, 0.5225, 0.6792], ["O", 0.416, 0.8118, 0.8051], ["B", 0.9051, 0.1836, 0.7058], ["O", 0.8406, 0.0844, 0.7157], ["O", 0.119, 0.4368, 0.8102], ["O", 0.0934, 0.6429, 0.6814], ["O", 0.1204, 0.1109, 0.4212], ["O", 0.0127, 0.8405, 0.7918], ["O", 0.8335, 0.945, 0.6618], ["B", 0.852, 0.0919, 0.8687], ["B", 0.7292, 0.1375, 0.5639], ["B", 0.7624, 0.2529, 0.5022], ["O", 0.3106, 0.4744, 0.8771], ["Hf", 0.2839, 0.2132, 0.5072], ["O", 0.8597, 0.515, 0.7268], ["B", 0.0223, 0.4573, 0.7865], ["O", 0.8465, 0.0128, 0.8378], ["B", 0.9052, 0.4313, 0.529], ["O", 0.3704, 0.8796, 0.9902], ["B", 0.6365, 0.2292, 0.6295], ["B", 0.4307, 0.389, 0.9589], ["Hf", 0.2448, 0.3168, 0.6918], ["O", 0.2696, 0.6901, 0.6005], ["B", 0.4722, 0.8923, 0.7801], ["O", 0.8031, 0.9562, 0.9675], ["O", 0.6036, 0.6064, 0.9085], ["O", 0.5394, 0.4294, 0.9447], ["O", 0.8859, 0.3646, 0.9895], ["B", 0.7741, 0.921, 0.8235], ["O", 0.67, 0.8823, 0.8431], ["O", 0.4965, 0.3787, 0.8551], ["O", 0.9225, 0.8092, 0.4971], ["O", 0.1916, 0.1849, 0.6524], ["O", 0.1415, 0.1547, 0.9075], ["B", 0.1072, 0.2538, 0.885], ["O", 0.9451, 0.8642, 0.5763], ["O", 0.8407, 0.0611, 0.9082], ["B", 0.3757, 0.4033, 0.8495], ["O", 0.4629, 0.4724, 0.5676], ["B", 0.1314, 0.7933, 0.789], ["O", 0.6639, 0.1617, 0.5969], ["O", 0.1304, 0.2778, 0.5288], ["O", 0.8813, 0.2118, 0.862], ["O", 0.0376, 0.7322, 0.9457], ["O", 0.8661, 0.3655, 0.4174], ["O", 0.5839, 0.779, 0.6815], ["O", 0.9606, 0.3625, 0.7671], ["B", 0.715, 0.287, 0.6962], ["O", 0.2162, 0.0474, 0.9626], ["O", 0.2569, 0.518, 0.4506], ["O", 0.3125, 0.3471, 0.8195], ["O", 0.098, 0.4584, 0.6426], ["O", 0.7288, 0.5216, 0.9587], ["O", 0.1962, 0.6469, 0.9033], ["O", 0.4713, 0.4814, 0.4509], ["B", 0.4187, 0.3956, 0.5399], ["B", 0.3465, 0.7286, 0.6301], ["B", 0.2387, 0.076, 0.7331], ["O", 0.9997, 0.4302, 0.5575], ["B", 0.0781, 0.1429, 0.6581], ["O", 0.6254, 0.1201, 0.989], ["O", 0.7609, 0.8558, 0.9072], ["O", 0.1397, 0.4504, 0.7116], ["B", 0.757, 0.57, 0.5972], ["O", 0.8464, 0.3234, 0.5225], ["O", 0.8743, 0.5439, 0.516], ["B", 0.9096, 0.608, 0.7505], ["O", 0.2746, 0.0387, 0.5185], ["O", 0.3474, 0.8493, 0.4227], ["B", 0.149, 0.5767, 0.4444], ["O", 0.6348, 0.1358, 0.4136], ["O", 0.4276, 0.2677, 0.9703], ["O", 0.6273, 0.634, 0.4206], ["O", 0.7377, 0.2542, 0.4638], ["O", 0.3317, 0.4621, 0.9669], ["B", 0.1069, 0.3664, 0.5558], ["O", 0.0397, 0.5157, 0.4459], ["O", 0.225, 0.1907, 0.7381], ["O", 0.1386, 0.2479, 0.8457], ["O", 0.3108, 0.7925, 0.6622], ["O", 0.511, 0.847, 0.7442], ["O", 0.2626, 0.8549, 0.5554], ["B", 0.8195, 0.3199, 0.8583], ["O", 0.0606, 0.358, 0.9025], ["B", 0.582, 0.3025, 0.8377], ["O", 0.0175, 0.2002, 0.691], ["O", 0.0136, 0.0544, 0.6383], ["O", 0.5327, 0.2917, 0.635], ["O", 0.031, 0.8972, 0.6859], ["B", 0.5568, 0.7143, 0.9224], ["O", 0.4874, 0.1694, 0.7474], ["B", 0.0785, 0.6458, 0.9171], ["O", 0.1759, 0.74, 0.7559], ["B", 0.3962, 0.898, 0.4562], ["O", 0.201, 0.8056, 0.8226], ["B", 0.7785, 0.9887, 0.6952], ["B", 0.9811, 0.448, 0.8901], ["O", 0.1446, 0.6007, 0.9942], ["O", 0.9803, 0.5744, 0.7826], ["O", 0.4916, 0.0093, 0.7944], ["B", 0.8956, 0.8484, 0.4597], ["O", 0.724, 0.2321, 0.6605], ["O", 0.6851, 0.4873, 0.6086], ["B", 0.6608, 0.8511, 0.8816], ["B", 0.2008, 0.4352, 0.6201], ["B", 0.2198, 0.7422, 0.5668], ["O", 0.3458, 0.6714, 0.8519], ["Hf", 0.4951, 0.4661, 0.6255], ["B", 0.6234, 0.5184, 0.9368], ["O", 0.1244, 0.6833, 0.5489], ["O", 0.557, 0.2053, 0.8137], ["Hf", 0.9483, 0.6945, 0.5401], ["O", 0.7982, 0.8658, 0.7883], ["B", 0.5383, 0.6733, 0.6659], ["B", 0.8884, 0.3989, 0.7366], ["O", 0.4822, 0.9881, 0.4518], ["O", 0.4205, 0.2703, 0.5415], ["B", 0.3605, 0.4806, 0.4694]]}, "structure_after_r2scan": {"lattice_angstrom": [[10.88, 0.0, 0.0], [0.0, 10.88, 0.0], [0.0, 0.0, 33.608]], "sites_fractional": [["Si", 0.0151, 0.019, 0.4012], ["Si", 0.2246, 0.2183, 0.4041], ["Si", 0.9667, 0.4649, 0.4027], ["Si", 0.2473, 0.7645, 0.3997], ["Si", 0.5318, 0.0349, 0.4036], ["Si", 0.7457, 0.2558, 0.4102], ["Si", 0.5248, 0.535, 0.4036], ["Si", 0.733, 0.735, 0.4012], ["Si", 0.1225, 0.3687, 0.3652], ["Si", 0.3758, 0.1251, 0.3646], ["Si", 0.1213, 0.8819, 0.3603], ["Si", 0.3722, 0.6278, 0.364], ["Si", 0.6244, 0.3793, 0.3673], ["Si", 0.8691, 0.1321, 0.3665], ["Si", 0.6233, 0.8792, 0.3643], ["Si", 0.8744, 0.6211, 0.364], ["Si", 0.9978, 0.2474, 0.3237], ["Si", 0.2536, 0.0027, 0.3224], ["Si", 0.9978, 0.7478, 0.3233], ["Si", 0.2485, 0.497, 0.3247], ["Si", 0.5, 0.2547, 0.3249], ["Si", 0.7522, 0.0016, 0.3244], ["Si", 0.4988, 0.7526, 0.3236], ["Si", 0.7477, 0.4983, 0.3237], ["Si", 0.125, 0.125, 0.2833], ["Si", 0.375, 0.375, 0.2833], ["Si", 0.125, 0.625, 0.2833], ["Si", 0.375, 0.875, 0.2833], ["Si", 0.625, 0.125, 0.2833], ["Si", 0.875, 0.375, 0.2833], ["Si", 0.625, 0.625, 0.2833], ["Si", 0.875, 0.875, 0.2833], ["Si", 0.0, 0.0, 0.2428], ["Si", 0.25, 0.25, 0.2428], ["Si", 0.0, 0.5, 0.2428], ["Si", 0.25, 0.75, 0.2428], ["Si", 0.5, 0.0, 0.2428], ["Si", 0.75, 0.25, 0.2428], ["Si", 0.5, 0.5, 0.2428], ["Si", 0.75, 0.75, 0.2428], ["Si", 0.125, 0.375, 0.2023], ["Si", 0.375, 0.125, 0.2023], ["Si", 0.125, 0.875, 0.2023], ["Si", 0.375, 0.625, 0.2023], ["Si", 0.625, 0.375, 0.2023], ["Si", 0.875, 0.125, 0.2023], ["Si", 0.625, 0.875, 0.2023], ["Si", 0.875, 0.625, 0.2023], ["Si", 0.0, 0.25, 0.1619], ["Si", 0.25, 0.0, 0.1619], ["Si", 0.0, 0.75, 0.1619], ["Si", 0.25, 0.5, 0.1619], ["Si", 0.5, 0.25, 0.1619], ["Si", 0.75, 0.0, 0.1619], ["Si", 0.5, 0.75, 0.1619], ["Si", 0.75, 0.5, 0.1619], ["Si", 0.125, 0.125, 0.1214], ["Si", 0.375, 0.375, 0.1214], ["Si", 0.125, 0.625, 0.1214], ["Si", 0.375, 0.875, 0.1214], ["Si", 0.625, 0.125, 0.1214], ["Si", 0.875, 0.375, 0.1214], ["Si", 0.625, 0.625, 0.1214], ["Si", 0.875, 0.875, 0.1214], ["Si", 0.0028, 0.9941, 0.0797], ["Si", 0.2534, 0.2461, 0.0818], ["Si", 0.9982, 0.5028, 0.0807], ["Si", 0.2502, 0.7502, 0.0803], ["Si", 0.5001, 0.9991, 0.0824], ["Si", 0.7515, 0.2478, 0.0824], ["Si", 0.5037, 0.4992, 0.08], ["Si", 0.7537, 0.746, 0.0784], ["Si", 0.1251, 0.37, 0.0444], ["Si", 0.3779, 0.1224, 0.0409], ["Si", 0.1259, 0.8703, 0.0361], ["Si", 0.3808, 0.6285, 0.0401], ["Si", 0.6296, 0.3689, 0.0404], ["Si", 0.8749, 0.1225, 0.0422], ["Si", 0.6224, 0.8755, 0.0415], ["Si", 0.8801, 0.6233, 0.0341], ["Si", 0.984, 0.2648, 0.0046], ["Si", 0.2687, 0.9876, 0.9997], ["Si", 0.0445, 0.7109, 0.9937], ["Si", 0.2433, 0.5013, 0.0064], ["Si", 0.529, 0.2181, 0.0018], ["Si", 0.7307, 0.0176, 0.0036], ["Si", 0.4729, 0.7854, 0.0005], ["Si", 0.7777, 0.4628, 0.9996], ["B", 0.8408, 0.9854, 0.5633], ["O", 0.5302, 0.5714, 0.6792], ["B", 0.3032, 0.7851, 0.8309], ["O", 0.7997, 0.3327, 0.7199], ["O", 0.7111, 0.374, 0.8295], ["B", 0.7951, 0.9648, 0.9258], ["O", 0.0507, 0.1963, 0.9675], ["O", 0.6278, 0.9773, 0.717], ["B", 0.2872, 0.612, 0.8782], ["B", 0.4902, 0.1647, 0.7819], ["O", 0.7989, 0.7998, 0.4395], ["B", 0.1409, 0.146, 0.9454], ["O", 0.3802, 0.3512, 0.6972], ["B", 0.8804, 0.8454, 0.783], ["B", 0.4624, 0.3015, 0.7221], ["O", 0.8479, 0.7482, 0.7584], ["O", 0.3485, 0.8813, 0.4927], ["O", 0.7963, 0.0858, 0.5501], ["B", 0.1884, 0.3577, 0.8217], ["O", 0.2717, 0.4605, 0.6371], ["O", 0.96, 0.9514, 0.4409], ["O", 0.5559, 0.8241, 0.8942], ["O", 0.2236, 0.0039, 0.7284], ["O", 0.1745, 0.4545, 0.5746], ["O", 0.2845, 0.2602, 0.447], ["B", 0.2968, 0.9469, 0.5228], ["B", 0.9162, 0.9905, 0.664], ["O", 0.5839, 0.342, 0.7215], ["O", 0.3579, 0.5285, 0.5063], ["B", 0.5514, 0.8757, 0.7189], ["O", 0.8953, 0.4538, 0.8559], ["O", 0.4316, 0.6996, 0.6366], ["O", 0.7064, 0.2742, 0.5314], ["O", 0.8269, 0.6539, 0.5881], ["Hf", 0.1384, 0.8365, 0.7034], ["O", 0.538, 0.7375, 0.9597], ["O", 0.9989, 0.5909, 0.8967], ["O", 0.1474, 0.7016, 0.4311], ["B", 0.0717, 0.5721, 0.6717], ["O", 0.3796, 0.8664, 0.8131], ["B", 0.8573, 0.214, 0.7085], ["O", 0.787, 0.1189, 0.7183], ["O", 0.1342, 0.4475, 0.7992], ["O", 0.0542, 0.6884, 0.6826], ["O", 0.1212, 0.1149, 0.418], ["O", 0.9899, 0.8555, 0.8016], ["O", 0.7922, 0.9636, 0.6687], ["B", 0.8163, 0.1377, 0.8764], ["B", 0.7257, 0.1927, 0.5597], ["B", 0.766, 0.3035, 0.4947], ["O", 0.3184, 0.4895, 0.8757], ["Hf", 0.2712, 0.2398, 0.5038], ["O", 0.822, 0.5418, 0.7386], ["B", 0.023, 0.4744, 0.7842], ["O", 0.81, 0.0815, 0.8398], ["B", 0.8972, 0.4926, 0.5109], ["O", 0.37, 0.8849, 0.985], ["B", 0.6311, 0.2678, 0.6266], ["B", 0.4269, 0.3961, 0.9593], ["Hf", 0.2026, 0.3453, 0.6836], ["O", 0.2433, 0.7293, 0.6041], ["B", 0.4434, 0.9259, 0.7847], ["O", 0.7921, 0.944, 0.9654], ["O", 0.6179, 0.6208, 0.9081], ["O", 0.4986, 0.4891, 0.9461], ["O", 0.8846, 0.3639, 0.9867], ["B", 0.7547, 0.9812, 0.8241], ["O", 0.6547, 0.9255, 0.8412], ["O", 0.5072, 0.4065, 0.8493], ["O", 0.9051, 0.8454, 0.4986], ["O", 0.128, 0.2229, 0.6459], ["O", 0.1517, 0.1819, 0.9059], ["B", 0.1073, 0.2793, 0.8853], ["O", 0.8818, 0.8864, 0.5761], ["O", 0.8214, 0.0811, 0.9124], ["B", 0.3822, 0.4188, 0.8486], ["O", 0.4364, 0.5113, 0.5711], ["B", 0.1066, 0.8089, 0.7954], ["O", 0.691, 0.2001, 0.5985], ["O", 0.1222, 0.3284, 0.521], ["O", 0.8266, 0.2617, 0.8778], ["O", 0.0394, 0.7416, 0.9452], ["O", 0.8633, 0.3676, 0.4151], ["O", 0.552, 0.7923, 0.6891], ["O", 0.9498, 0.3839, 0.7668], ["B", 0.68, 0.3273, 0.6986], ["O", 0.2183, 0.0572, 0.9591], ["O", 0.2519, 0.5186, 0.446], ["O", 0.3152, 0.3544, 0.8212], ["O", 0.0688, 0.5367, 0.6315], ["O", 0.7184, 0.5008, 0.9563], ["O", 0.2051, 0.6567, 0.9054], ["O", 0.4678, 0.4889, 0.4468], ["B", 0.4016, 0.4559, 0.5367], ["B", 0.3174, 0.7575, 0.6353], ["B", 0.2071, 0.1165, 0.7321], ["O", 0.004, 0.5097, 0.5351], ["B", 0.0189, 0.1741, 0.6557], ["O", 0.63, 0.1171, 0.9858], ["O", 0.7668, 0.8734, 0.8993], ["O", 0.097, 0.4813, 0.6994], ["B", 0.7395, 0.5874, 0.5991], ["O", 0.8647, 0.3787, 0.5], ["O", 0.8379, 0.5993, 0.5063], ["B", 0.8863, 0.6308, 0.7602], ["O", 0.2736, 0.0691, 0.52], ["O", 0.3464, 0.8492, 0.4236], ["B", 0.1443, 0.5805, 0.4414], ["O", 0.6363, 0.1363, 0.4093], ["O", 0.4706, 0.2782, 0.961], ["O", 0.628, 0.6377, 0.4172], ["O", 0.7267, 0.2548, 0.4611], ["O", 0.309, 0.4217, 0.9706], ["B", 0.0987, 0.429, 0.5427], ["O", 0.0343, 0.5198, 0.4438], ["O", 0.1827, 0.2304, 0.7328], ["O", 0.1232, 0.2783, 0.8442], ["O", 0.2806, 0.8228, 0.6673], ["O", 0.4747, 0.8625, 0.7506], ["O", 0.2709, 0.8873, 0.5579], ["B", 0.8103, 0.3614, 0.854], ["O", 0.0532, 0.3807, 0.9018], ["B", 0.5901, 0.3382, 0.8278], ["O", 0.9645, 0.2276, 0.69], ["O", 0.9547, 0.0817, 0.6376], ["O", 0.5167, 0.3104, 0.6254], ["O", 0.9992, 0.942, 0.6887], ["B", 0.5694, 0.7291, 0.9209], ["O", 0.4344, 0.2088, 0.7477], ["B", 0.0837, 0.6614, 0.9166], ["O", 0.1489, 0.7823, 0.7585], ["B", 0.3916, 0.9106, 0.4554], ["O", 0.178, 0.7978, 0.8282], ["B", 0.7347, 0.0131, 0.7006], ["B", 0.984, 0.4732, 0.8851], ["O", 0.14, 0.5948, 0.9887], ["O", 0.9843, 0.594, 0.7828], ["O", 0.4738, 0.0461, 0.7918], ["B", 0.888, 0.8646, 0.4586], ["O", 0.7018, 0.2873, 0.6615], ["O", 0.6544, 0.5206, 0.6118], ["B", 0.6579, 0.8737, 0.8781], ["B", 0.17, 0.4907, 0.6126], ["B", 0.2068, 0.7857, 0.5691], ["O", 0.3484, 0.6898, 0.8527], ["Hf", 0.4653, 0.4854, 0.6272], ["B", 0.613, 0.5317, 0.9375], ["O", 0.1071, 0.7418, 0.55], ["O", 0.5603, 0.2391, 0.8051], ["Hf", 0.9309, 0.723, 0.5397], ["O", 0.7929, 0.9329, 0.7884], ["B", 0.5064, 0.689, 0.6718], ["B", 0.8584, 0.4248, 0.7432], ["O", 0.4811, 0.9957, 0.4492], ["O", 0.3994, 0.3305, 0.5317], ["B", 0.3608, 0.5131, 0.4658]]}, "definitions": "The barrier for holes is the channel's valence edge less the insulator's, and that for electrons is the insulator's conduction edge less the channel's. By our own rule, the glass's valence edge passes over one filled level for every 20 anions, which in oxides usually puts it 0.2 to 0.7 eV under the highest, and with nitrogen can put it further. Its conduction edge passes over up to as many empty levels that are spread over fewer than ten atoms.", "run_times": ["r²SCAN and HSE06 on the channel's crystal in our DFT code (8 atoms): 26 s on 16 vCPUs (Intel Xeon).", "melt, quench and vibrations of the glass with PET-MAD, 6 runs (125 atoms): 3,006 to 3,530 s each on 4 vCPUs (AMD EPYC, Intel Xeon).", "r²SCAN relaxation of the glass in our DFT code, 6 runs (125 atoms): 363 to 659 s each on 16 vCPUs (AMD EPYC).", "levels of the glass in our DFT code, once with HSE06 and twice with dielectric-dependent PBE0, 6 runs (125 atoms): 236 to 703 s each on 16 vCPUs (AMD EPYC, Intel Xeon).", "melt and quench of the insulator on the channel with PET-MAD, 10 runs (244 atoms): 592 to 1,449 s each on 16 vCPUs (AMD EPYC, Intel Xeon).", "r²SCAN relaxation of the stack in our DFT code, 10 runs (244 atoms): 160 to 281 s each on 16 vCPUs (AMD EPYC, Intel Xeon)."]}